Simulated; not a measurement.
{"property": "core-level binding energies and their shifts (XPS)", "surface": "bare Rh(111)", "species": "F2 (fluorine), after a reaction on the surface. It is split into 2 × F (bonded to the surface's Rh). Within the adsorbate 1 F–F bond opened.", "structure_from": "r²SCAN+rVV10 in our DFT code relaxed it, after a search with a learned potential. That search was for the whole adsorbate and met this product on the way, so other products may lie lower, and the barrier to it wasn't calculated. In that functional it lies at -5.72 eV from the clean slab and the free adsorbate.", "series": ["Core levels of the products of the adsorption of the halogens on bare Rh(111), changing the halogen", "Core levels of the products of the adsorption of fluorinating gases on bare Rh(111), changing the gas", "Core levels of the products of the adsorption of F2 on the close-packed faces of bare metals, changing the metal"], "slab": "The slab was cut from the bulk crystal, with 4 atomic layers. The lowest 2 are held at the bulk's places. Here its cell has 64 Rh and 2 F in all, on 0.99 nm², which makes 1.01 of the added species per nm².", "definition": "A binding energy is the energy that takes one electron out of that atom's core shell, with the other electrons relaxed and the nuclei held, as in the main line of an X-ray photoelectron spectrum (XPS). It counts from the Fermi level. For a shift from a gas, the clean face's work function is added. A shift is this line less the other, so that a positive one is a higher binding energy. Its initial-state part is the change in the depth of the shell's Kohn–Sham level without a hole, and its final-state part is the rest, which is negative where the hole is better screened. Satellites, multiplets and vibrations are left out.", "method": "Plane-wave PAW DFT in VASP 6.6.1, in r²SCAN, RPBE and PBEsol, all on that one structure, with a cutoff of 450 eV, real-space projectors, Gaussian smearing of 0.15 eV, a Γ-centred 3×3 mesh, and the Coulomb kernel cut off across the vacuum. The PAW files are Rh and F. Each energy is the difference of two self-consistent total energies, with and without the hole (ΔSCF). The hole is spherical and has no spin, and the rest of the core is frozen. The runs have no spin. The electron goes to the Fermi level. Our own classical correction, for a charge and its mirror image with the calculated dipole, takes out the repulsion of the hole's periodic images. Charges are Bader's, from critic2, and count the hole's own. They're only a rough guide to a shift, since a hole makes its atom's basin swell, and the border between two atoms of one element moves easily. So a species' gain of Bader electrons overstates what the hole draws from the slab, most of all where its atom is bonded to the surface. A bond here is a distance within about 0.4 Å of the sum of two covalent radii.", "scale": "The calculation gives only differences, so each functional is made to match one measured line of each element, which no shift depends on: F 1s at 694.31 eV in HF gas (as given by Beach, 1985); Rh 3d5/2 at 307.2 eV from the Fermi level in rhodium (as given by the X-Ray Data Booklet).", "known_errors": "Our lab check was on faces of metals, clean and with atoms or small molecules. r²SCAN missed 19 measured shifts of the substrate's own top atoms by 0.07 eV on average, or 20% of their mean size (RPBE by 0.06 eV and PBEsol by 0.06 eV), and by 0.1 at most, and had the right sign in 15 of the 15 of 0.2 eV or more. It missed 34 binding energies by 0.20 eV on average, or 0.05% (RPBE by 0.26 eV and PBEsol by 0.27 eV), and by 0.7 at most. In a change of those from one species or surface to another it missed by 0.29 eV, or 23% of the changes' mean size. That met our own marks. It had no case like this one, with such a species on this sort of substrate, so these values' errors may be larger. On the molecules by which we chose the PAW files, r²SCAN's shifts differed on average from those of all-electron PySCF, whose whole core relaxes, by 0.03 eV for F (3%; 8 molecules; 0.01 eV in the final-state part alone). No all-electron calculation has tested the frozen core of Rh. In tests on Al, Cu or Ru, a line moved by 0.02 eV on average and 0.07 at most with the holes twice as far apart, at the same coverage (6 holes, in PBEsol); by 0.01 eV on average and 0.02 at most with a finer k-mesh (6 holes, in PBEsol); by 0.04 eV on average and 0.14 at most with a cutoff of 600 eV and exact projectors (6 holes, in r²SCAN). At the top of a tall species the holes' distance moved one by 0.11 eV. No thicker slab of a metal was tested. No shift of a surface species from a free molecule was checked against measurements, and such a one also has the error of the face's vacuum level. The lines are for this coverage, and include the field of the species in the other cells. In three PBEsol tests outside metals, a quarter of the coverage moved a line by 0.14 to 0.37 eV, or 14 to 27% of the species' change to the vacuum level. A line also depends on its structure: bonds 0.02 Å shorter moved one molecule's Hf 4f by 0.22 eV.", "substrate": {"about": "Its own lines are of a hole in a supercell of 64 atoms of the bulk crystal, at the slab's calculated lattice. The scales' crystals have lattices of their own, so even a pure metal's line can differ a little from the one that sets its scale.", "binding_energy_eV": {"Rh 3d5/2": {"r²SCAN": 307.22, "RPBE": 307.22, "PBEsol": 307.22}}, "clean_face's_work_function_eV": {"r²SCAN": 5.14, "RPBE": 4.97, "PBEsol": 5.29}, "work_function_with_the_species_in_r²SCAN_eV": 5.5}, "lines": [{"line": "F 1s", "atom": "F1", "which_is": "F, bonded to 3 Rh of the surface", "atoms_like_it_with_itself": 2, "bond_lengths_ang": {"surface Rh": [2.19, 2.23, 2.23]}, "height_over_the_clean_face's_outermost_heavy_atom_ang": 1.6, "binding_energy_eV": {"r²SCAN": 682.7, "RPBE": 682.74, "PBEsol": 682.85}, "shifts": [{"from": "free F2's F bonded to F", "eV": {"r²SCAN": -8.91, "RPBE": -8.97, "PBEsol": -8.7}, "initial-state_part_in_r²SCAN_eV": -3.4, "final-state_part_in_r²SCAN_eV": -5.51}], "in_r²SCAN": {"bader_charge_without_and_with_the_hole_e": [-0.63, -0.05], "species'_gain_of_bader_electrons_with_the_hole": 0.43, "correction_for_the_hole's_images_already_included_eV": -0.01}}, {"line": "Rh 3d5/2", "atom": "Rh2", "which_is": "surface Rh bonded to 9 Rh, and to F of the species", "atoms_like_it_with_itself": 6, "bond_lengths_ang": {"Rh": "2.60 to 2.74", "species F": [2.23]}, "height_over_the_clean_face's_outermost_heavy_atom_ang": 0.0, "binding_energy_eV": {"r²SCAN": 306.84, "RPBE": 306.83, "PBEsol": 306.84}, "shifts": [{"from": "the substrate's own line", "eV": {"r²SCAN": -0.38, "RPBE": -0.39, "PBEsol": -0.37}, "initial-state_part_in_r²SCAN_eV": -0.38, "final-state_part_in_r²SCAN_eV": 0.0}], "in_r²SCAN": {"bader_charge_without_and_with_the_hole_e": [0.13, 0.0], "range_of_the_like_atoms'_initial-state_shifts_from_this_one_eV": [-0.06, 0.02], "correction_for_the_hole's_images_already_included_eV": 0.0}}], "agreement_of_the_functionals": {"shifts_whose_sign_they_agree_on": 2, "shifts_whose_sign_they_disagree_on": 0, "their_mean_span": "0.14 eV, or 3% of the shifts' mean size"}, "clean_face's_top_atoms'_binding_energies_in_r²SCAN_eV": ["Rh bonded to 9 Rh, 0.0 Å deep: 306.79", "Rh bonded to 12 Rh, 2.2 Å deep: 307.41"], "structure": {"about": "In Å, with z along the outward normal. The atoms with lines are numbered, and the rest of the species and the slab's nearest atoms follow.", "cell_ang": [[10.714, 0.0, 0.0], [-5.357, 9.279, 0.0], [0.0, 0.0, 19.0]], "atoms": ["F1 0.00 0.00 0.00", "Rh2 4.05 -3.92 -1.55", "F 4.03 -2.33 0.01", "Rh -1.34 0.77 -1.56", "Rh 2.70 -1.56 -1.57", "Rh 1.39 0.78 -1.56", "Rh 5.42 -1.55 -1.55", "Rh 0.02 -1.60 -1.56", "Rh 4.05 -5.41 -3.69", "Rh 5.40 -6.18 -1.58", "Rh 2.70 -6.20 -1.57", "Rh 2.71 -3.11 -3.74", "Rh 5.39 -3.11 -3.73", "Rh 1.35 -3.91 -1.58", "Rh 6.76 -3.90 -1.58", "Rh 8.05 -1.58 -1.58", "Rh 4.06 0.79 -1.58"]}, "run_times": ["the ground state of a slab in VASP, in PBEsol and then RPBE and then r²SCAN (66 atoms): 1,519 s on 16 vCPUs (AMD EPYC).", "a core hole of a slab in VASP, in PBEsol and then RPBE and then r²SCAN, 2 runs (66 atoms): 1,631 to 2,623 s each on 16 vCPUs (AMD EPYC)."]}